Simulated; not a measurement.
{"material": "amorphous Hf₆₂Ta₃₈ oxide", "nominal_atomic_percent": {"Hf": 19.44, "O": 68.65, "Ta": 11.91}, "how_its_cells_were_made": "The learned potential PET-MAD-S 1.6 cooled 6 melts of about 100 atoms (starting temperature 4400 to 4500 K) at 97 to 99 K/ps, with its pressure corrected to DFT's, to 45% of their starting temperature, and then to 300 K in a few ps. VASP, in r²SCAN+rVV10 without spin, then relaxed each glass's atoms and volume at 0 K. Springs kept the hot anions from pairing. So fast a quench leaves more disorder than a real glass has, and the composition may really crystallise or unmix.", "cell": "Number 5 of 6. One cell's values scatter about the glass's.", "atoms_in_the_cell": {"Hf": 20, "O": 70, "Ta": 12}, "structure": {"method": "A learned potential's quench, last relaxed in r²SCAN+rVV10 by our DFT code.", "cubic_cell_side_angstrom": 10.856, "positions_angstrom": {"Hf": [[8.63, 3.67, 1.89], [10.57, 2.65, 9.92], [0.22, 8.2, 1.08], [3.52, 9.4, 6.88], [2.59, 3.67, 9.5], [5.84, 5.17, 4.61], [2.85, 6.72, 3.25], [0.47, 6.86, 5.55], [5.21, 0.98, 1.34], [8.81, 8.71, 9.46], [1.72, 1.46, 1.65], [9.84, 5.45, 8.22], [3.29, 0.49, 9.4], [5.29, 3.38, 7.51], [4.16, 1.81, 4.42], [6.42, 10.74, 8.78], [1.02, 8.31, 8.65], [3.38, 6.15, 6.87], [8.8, 3.57, 5.0], [6.32, 6.82, 8.21]], "O": [[6.66, 2.18, 8.71], [7.16, 0.44, 1.68], [4.09, 9.33, 9.87], [1.6, 1.84, 9.43], [6.99, 3.9, 5.74], [10.69, 2.83, 5.62], [10.44, 7.51, 9.99], [3.72, 5.76, 4.86], [3.15, 10.23, 5.16], [6.34, 4.74, 8.95], [4.62, 7.79, 7.24], [7.85, 0.04, 7.45], [1.12, 6.49, 1.66], [6.85, 9.48, 3.66], [6.56, 7.9, 1.26], [6.82, 8.76, 8.9], [6.79, 7.07, 3.81], [1.53, 8.07, 4.16], [2.27, 0.81, 3.49], [8.9, 3.85, 9.19], [8.3, 6.68, 8.81], [9.2, 7.06, 1.86], [8.25, 2.31, 3.24], [9.62, 7.48, 4.7], [5.42, 5.64, 2.36], [0.22, 10.55, 5.5], [9.52, 5.05, 6.32], [1.68, 8.64, 10.64], [8.1, 10.7, 10.05], [2.85, 4.87, 2.33], [2.13, 10.03, 8.21], [4.26, 8.02, 4.02], [3.89, 4.49, 10.83], [1.59, 3.3, 0.64], [5.12, 6.84, 9.83], [6.03, 3.0, 0.82], [1.33, 3.04, 3.15], [5.34, 0.59, 10.32], [8.57, 1.53, 5.49], [10.05, 1.54, 8.19], [2.68, 2.72, 5.54], [4.59, 10.14, 2.19], [10.04, 4.25, 3.23], [0.6, 4.31, 9.04], [2.04, 7.88, 6.64], [9.48, 9.35, 0.53], [7.27, 7.64, 6.46], [3.75, 7.61, 1.54], [0.9, 9.77, 2.33], [4.66, 10.76, 7.77], [5.04, 2.05, 6.15], [4.03, 2.35, 8.9], [8.55, 2.28, 0.25], [1.49, 5.22, 6.37], [1.12, 5.53, 3.99], [3.51, 4.46, 7.89], [7.66, 4.85, 3.33], [3.82, 2.28, 2.15], [2.52, 6.88, 8.98], [7.62, 5.01, 0.64], [5.41, 5.47, 6.7], [10.71, 7.09, 7.46], [10.24, 4.2, 0.74], [4.94, 3.61, 3.8], [8.53, 10.02, 5.26], [5.89, 1.02, 3.75], [9.26, 10.78, 2.79], [10.72, 1.18, 0.71], [3.04, 0.58, 0.53], [10.06, 9.57, 8.13]], "Ta": [[7.51, 6.42, 1.96], [9.56, 0.36, 6.86], [1.45, 10.07, 4.18], [7.95, 8.25, 4.92], [8.91, 0.31, 0.9], [7.18, 3.45, 9.98], [3.6, 7.7, 10.44], [1.29, 3.74, 5.05], [0.78, 4.59, 2.04], [4.51, 4.12, 1.7], [7.77, 0.49, 3.88], [5.37, 8.59, 2.67]]}}, "density": {"method": "The volume that VASP's r²SCAN+rVV10 gave after the learned potential's quench.", "known_error": "It was 4% from the measured density (root mean square) in 45 oxide glasses and dense films.", "g_per_cm3": 8.9}, "thermal_conductivity": {"method": "Calculated by the harmonic theory of Allen and Feldman, in r²SCAN+rVV10 without spin, by our plane-wave PAW DFT code. That relaxed the cell's atoms again at its volume, to 0.003 eV/Å, and found its force constants by perturbation theory, at 500 eV and Γ. They were interpolated to 4×4×4 wavevectors, with the long-ranged forces of the Born charges. A mode's diffusivity sums its couplings to the others by the heat flux, and we gave that sum's delta function a Gaussian's standard deviation of 1.1 meV, which is four spacings of the lower half of the modes. The modes have Bose–Einstein statistics, and the structure is frozen at every temperature. Anharmonicity, the long free paths of sound waves, any electrons' heat and a film's interfaces are left out.", "known_error": "It usually reads low, and it failed its check on films. For about 55 bulk oxide glasses at room temperature, it gave a median 0.8 of the measured value, and 0.65 to 1.1 for eight in ten. About a quarter of those were measured as diffusivities, which we multiplied by our own heat capacities. For 19 oxide and nitride films the median was 0.8 too, but that range was 0.5 to 1.6, and it predicted the changes between one laboratory's films no better than assuming none. In–Zn and In–Ga–Zn oxides read 0.45 to 0.75, and no oxide of Hf or Zr could be checked. Other temperatures are nearly unchecked, and the cold values can be much lower still, as Si₃N₄'s was at 100 K.", "cautions": ["Some of these results are doubtful; see the notes after them."], "at_300_k_w_per_m_k": 0.826, "along_x_y_and_z_at_300_k_w_per_m_k": [0.88, 0.855, 0.743], "by_temperature_w_per_m_k": {"100 K": 0.411, "150 K": 0.559, "200 K": 0.674, "250 K": 0.761, "300 K": 0.826, "400 K": 0.911, "500 K": 0.96, "600 K": 0.99}, "notes_on_the_results": {"cautions": ["In this cell, some interpolated modes away from Γ are imaginary, and are left out.", "In this cell, halving or doubling the Gaussian changes the value at 100 K by 14%."]}}, "dielectric_response": {"method": "Perturbation theory in r²SCAN+rVV10 by our DFT code, on a shifted 2×2×2 mesh, with the ions' part from the harmonic modes at Γ. One soft mode can dominate that part in a cell.", "known_error": "These weren't themselves checked against measurements. In 356 oxide cells both constants were a median 2% above those of a method in VASP, whose static constant erred by about 25% against measured oxides. That one was 1.6 to 1.8 times too high for five of nine films with much La or Zr, and only 0.4 to 0.6 of the four highest measured constants, those of Nb₂O₅, SrTa₂O₆, LaLuO₃ and a bismuth borate.", "electronic_dielectric_constant": 4.42, "static_dielectric_constant": 20.2, "mean_born_charges_e": {"Hf": 5.15, "O": -2.45, "Ta": 5.71}}, "run_times": ["r²SCAN+rVV10 relaxation, perturbation theory with a field and Allen–Feldman sums in our DFT code (102 atoms): 722 s on 16 vCPUs (AMD EPYC)."]}